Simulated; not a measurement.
{"formula": "FeV2O6", "space_group": "C2/c", "property": "band gap", "method": {"name": "HSE06, without phonons or spin–orbit coupling", "program": "dft", "known_error": "In our tests on 44 magnetic insulators of 3d metals, HSE06 missed the measured gap, mostly an edge of absorption, by 0.7 eV on average, and was usually too wide."}, "notes": ["Whether the gap is direct is judged in the zone of the magnetic cell, which is twice as large as the crystal's primitive cell and folds its bands.", "The remaining notes are on the crystal's structure and ground state.", "r²SCAN+U can choose the wrong magnetic order, or give one to a crystal that really has none."], "structure": {"cell": {"a": 9.964, "b": 9.056, "c": 5.803, "beta": 110.42}, "sites": [["Fe", "4e", 0, 0.086, 0.25], ["V", "8f", 0.2021, 0.4101, 0.2413], ["O", "8f", 0.1177, 0.0797, 0.647], ["O", "8f", 0.1388, 0.4917, 0.946], ["O", "8f", 0.1458, 0.238, 0.2225]], "relaxed_in": "r²SCAN+U (U = 2.5 eV on Fe and 1 eV on V)", "starting_structure": "a calculated one from the Materials Project"}, "values": {"band_gap_eV": 1.83, "gap_type": "indirect", "least_direct_gap_eV": 1.89, "sizes_of_the_largest_moments_within_atomic_spheres_μB": {"Fe": 3.45}}, "ground_state": {"method": "r²SCAN+U", "program": "dft", "energy_above_hull_meV_per_atom": 15, "band_gap_eV": 1.3, "magnetic_order": "antiferromagnetic"}, "run_times": {"this_property": ["HSE06 single point with band energies (36 atoms, 20 k-points, bands at 10 k-points, spin-polarised): 96 s on 32 vCPUs (Intel Xeon)."]}}